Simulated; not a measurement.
{"formula": "SnIBr", "space_group": "P3m1", "property": "electric field gradients and quadrupole couplings", "method": {"name": "r²SCAN+rVV10", "program": "dft", "known_error": "In our tests on 74 crystals, 83 quadrupole couplings of various elements lay typically 10% from the measured ones, and within 25% four times in five, though small ones can be far off."}, "notes": ["The gradients are for atoms at rest. Vzz is the tensor's principal value of largest size. A coupling is the size of eQVzz/h, for the isotope's tabulated quadrupole moment Q (Stone, IAEA, INDC(NDS)-0833, 2021).", "Spin–orbit coupling is left out, which can move the gradients at and beside Sn and I. In our tests it moved some heavy elements' by next to nothing, and Bi's in Bi₂Se₃ by over half.", "The remaining notes are on the crystal's structure and ground state.", "The gap of a halide in r²SCAN+rVV10 is typically 25 to 35% too narrow, by our tests.", "With spin–orbit coupling a gap in r²SCAN+rVV10 is usually too narrow, so it needn't be nearer the real one than the gap without."], "caution": "The crystal's structure or ground state is in some doubt; see the notes after the results.", "structure": {"cell": {"a": 4.391, "c": 6.656}, "sites": [["Sn", "1a", 0, 0, 0], ["I", "1b", "1/3", "2/3", 0.2864], ["Br", "1c", "2/3", "1/3", 0.7575]], "relaxed_in": "r²SCAN+rVV10", "starting_structure": "a calculated one from the Alexandria database"}, "values": {"sites": {"Sn": {"Vzz_1e21_V_per_m2": 0.94, "asymmetry": 0.0}, "I": {"Vzz_1e21_V_per_m2": 3.97, "asymmetry": 0.0, "isotope": "127I", "quadrupole_coupling_size_MHz": 66.0, "highest_NQR_line_MHz": 19.8}, "Br": {"Vzz_1e21_V_per_m2": -2.54, "asymmetry": 0.0, "Vzz_axis": "along c", "isotope": "79Br", "quadrupole_coupling_size_MHz": 18.9, "highest_NQR_line_MHz": 9.47}}}, "ground_state": {"method": "r²SCAN+rVV10", "program": "dft", "energy_above_hull_meV_per_atom": 38, "magnetic_order": "none"}, "notes_on_the_results": {"notes": ["By Löwdin's projections, Br's p orbital along the axis of Vzz holds 1.81 electrons, and the two across it 1.77 each on average. These counts move charge from anions to cations, so they compare only between sites with like neighbours, and to about 0.03 electron. In our tests an imbalance of under 0.2 electron followed the gradient poorly.", "The remaining notes are on the crystal's structure and ground state.", "The crystal lies 38 meV per atom above another structure of this formula, one from the Materials Project in space group Pnma."]}, "run_times": {"this_property": ["r²SCAN+rVV10 single point with electric field gradients (3 atoms, 450 k-points): 12 s on 4 vCPUs (Intel Xeon).", "r²SCAN+rVV10 single point (3 atoms, 450 k-points): 13 s on 4 vCPUs (Intel Xeon).", "Together these used 1.7 vCPU-minutes."]}}